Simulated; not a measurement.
{"formula": "Ba3AsCl3", "space_group": "Pm-3m", "property": "refractive index and optical absorption", "method": {"name": "r²SCAN+rVV10 by independent particles, moved to HSE06's gap, without excitons, local fields, phonons or spin–orbit coupling", "program": "dft", "known_error": "In our tests on 54 crystals with direct gaps over 1.2 eV, it missed the refractive index measured below the gap by 3% on average, while Abbe numbers were about a quarter too high, and absorption near the edge was often only half the measured."}, "notes": ["The onsets share the error of HSE06's gap. In our tests on 150 semiconductors to which it gave 1 to 4 eV, HSE06 missed the measured gap by 0.3 eV on average, and was up to about 1 eV too narrow in ionic ones.", "The remaining notes are on the crystal's structure and ground state.", "The gap in r²SCAN+rVV10 is typically 20 to 30% too narrow, by our tests."], "caution": "Some of these results are doubtful; see the notes after them.", "values": {"refractive_index_at_long_wavelengths": 2.09, "electronic_permittivity": 4.37, "refractive_index_at_589_nm": 2.35, "abbe_number": null, "onset_of_direct_absorption_at_1_per_μm_eV": 1.62, "onset_above_band_gap_eV": 0.0, "onset_of_direct_absorption_at_10_per_μm_eV": 2.1, "direct_absorption_at_589_nm_per_μm": 10, "efficiency_of_an_ideal_solar_cell_0.5_μm_thick_by_direct_absorption_percent": 29.9}, "structure": {"cell": {"a": 6.419}, "sites": [["Ba", "3c", 0, 0.5, 0.5], ["As", "1b", 0.5, 0.5, 0.5], ["Cl", "3d", 0.5, 0, 0]], "relaxed_in": "r²SCAN+rVV10", "starting_structure": "a calculated one from the Open Quantum Materials Database"}, "ground_state": {"method": "r²SCAN+rVV10", "program": "dft", "energy_above_hull_meV_per_atom": 66, "magnetic_order": "none"}, "notes_on_the_results": {"notes": ["Every transition is moved up by 0.44 eV, which makes the least direct gap 1.61 eV, as in HSE06. That is also its band gap.", "The transition across r²SCAN+rVV10's least direct gap, at Γ, is allowed: its Kane energy 2|p|²/m is 1.11 eV, as a mean over polarisations. Several states lie at each end, and the Kane energy is summed over those at one end.", "Up to 9 eV, the mean ε₂, smoothed by 0.1 eV, has peaks of 2.5 at 2.2 eV, 2.6 at 5.0 eV, 4.0 at 6.2 eV and 3.8 at 8.7 eV.", "Light of 589 nm lies above the direct gap, so the index there is the real part of a complex one, which we haven't tested and which can change fast with the wavelength. The index doesn't rise from 656 nm to 486, where it is 2.39 and 2.04, so it has no Abbe number.", "Sunlight (AM1.5G) offers 25.0 mA/cm² above the band gap of 1.61 eV, of which a film 500 nm thick on a mirror, with no reflection at its front, absorbs 24.7. With only the radiative loss of a perfect absorber with that gap, a film's efficiency would be 29.9%."]}, "run_times": {"this_property": ["HSE06 single point with band energies (7 atoms, 54 k-points, bands at 1 k-point): 12 s on 16 vCPUs (Intel Xeon).", "r²SCAN+rVV10 single point with independent-particle optics (7 atoms, 54 k-points, 93 bands, k·p interpolation between the k-points): 24 s on 4 vCPUs (Intel Xeon).", "r²SCAN+rVV10 single point with independent-particle optics (7 atoms, 54 k-points, 1 k-point for the optics, 28 empty bands): 14 s on 4 vCPUs (Intel Xeon).", "Together these used 5.7 vCPU-minutes."]}}